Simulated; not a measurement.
{"formula": "MnNbF6", "space_group": "P-1", "property": "surface energy and band edges", "of": {"face": "(0 1 1)", "termination": "half a plane of F, with 2 F at 1.46 Å and MnNb at 1.92 Å beneath it as cut"}, "method": {"name": "r²SCAN+U (U = 1.7 eV on Mn) on a slab, with HSE06 for the band edges that are marked so", "program": "dft", "known_error": "Magnets with a gap are untested, and on ten faces of other crystals ionisation energies were on average 0.8 eV too low in r²SCAN and 0.4 eV off in HSE06, and up to 1.7 and 1.1 too low. No slab in those tests had a U."}, "notes": ["The slab was started in the crystal's magnetic order, and no other was tried at the face.", "The band edges are the crystal's own, and leave out the face's states in the gap.", "The moments are sizes, for each element's outermost atoms, however deep those lie. Each is within a sphere whose radius is about 0.4 of its atom's shortest bond, so a change in that bond at the face changes the value by that alone.", "The cut leaves half of one plane on each side, and a face that ends in a whole plane can have very different values.", "The cut breaks 6.6 Mn–F (2.10 Å) bonds per nm², for the two new faces together.", "With a U, the d or f electrons at a face may have several states, and no other was sought.", "The slab is bare and stoichiometric. A learned potential (PET-OMat) chose its cut and starting positions, from which r²SCAN+U relaxed it, with its middle held. A reconstruction may have been missed.", "The remaining notes are on the crystal's structure and ground state.", "r²SCAN+U can choose the wrong magnetic order, or give one to a crystal that really has none."], "caution": "The crystal's structure or ground state is in some doubt; see the notes after the results.", "values": {"surface_energy_J_per_m2": 0.27, "ionisation_energy_eV": 5.19, "electron_affinity_eV": 4.39, "ionisation_energy_hse06_eV": 6.28, "electron_affinity_hse06_eV": 3.94, "gap_at_face_eV": 0.51, "filled_surface_states_above_valence_top_eV": 0.29, "tensile_surface_stress_averaged_over_directions_N_per_m": 0.1, "outer_atoms_move_out_from_slab_middle_A": {"F": -0.06}, "moment_within_spheres_of_topmost_atoms_μB": {"Mn": 4.18, "Nb": 0.43}, "their_moment_within_spheres_in_the_crystal_μB": {"Mn": 4.25, "Nb": 0.48}}, "structure": {"cell": {"a": 5.231, "b": 5.313, "c": 5.599, "alpha": 64.14, "beta": 64.56, "gamma": 62.1}, "sites": [["Mn", "1a", 0, 0, 0], ["Nb", "1h", 0.5, 0.5, 0.5], ["F", "2i", 0.1546, 0.3672, 0.7414], ["F", "2i", 0.2592, 0.8629, 0.2631], ["F", "2i", 0.3635, 0.7398, 0.7521]], "relaxed_in": "r²SCAN+U (U = 1.7 eV on Mn)", "starting_structure": "a measured one from the Crystallography Open Database", "slab": {"atoms": 80, "thickness_A": 19.6, "surface_cell": {"a": 7.86, "b": 7.75, "gamma": 95.9}}}, "ground_state": {"method": "r²SCAN+U", "program": "dft", "energy_above_hull_meV_per_atom": 0, "magnetic_order": "antiferromagnetic", "kind_of_order_is_decided_in_this_method": false}, "notes_on_the_results": {"notes": ["The remaining notes are on the crystal's structure and ground state.", "The crystal's relaxation began in space group R-3 with 8 atoms in the primitive cell, and didn't keep that symmetry.", "The magnetic order is undecided, since the lowest states are too close to rank with confidence.", "The gap depends on the order: in r²SCAN+U and on the same k-points, another state, with a net moment of 4.0 μB per formula unit, has a gap that is 0.12 eV narrower.", "The crystal has moments on Nb, which has no U, and in our tests on such compounds the gap in r²SCAN+U was typically a third of HSE06's."]}, "run_times": {"this_property": ["The learned potential PET-OMat, first guess at the structure, which DFT may not use (16 atoms): 12 s on 4 vCPUs (AMD EPYC).", "The learned potential PET-OMat, screening and relaxations of candidate slabs, 4 runs: from 2.4 min (at most 96 atoms, 1 face) to 10 min (at most 96 atoms, 12 faces) on 16 vCPUs, summing to 19 min.", "r²SCAN+U relaxation in a fixed cell, 6 runs (spin-polarised, cell with vacuum): from 48 s (32 atoms, 20 k-points, 7 steps) to 4.5 min (80 atoms, 9 k-points, 5 steps) on 16 vCPUs, summing to 14 min.", "r²SCAN+U single point, 12 runs (spin-polarised): from 9 s (16 atoms, 144 k-points) to 3.6 min (48 atoms, 36 k-points, cell with vacuum) on 16 vCPUs, summing to 15 min.", "r²SCAN+U single point with band energies, 4 runs (spin-polarised): from 9 s (16 atoms, 90 k-points, bands at 1 k-point) to 5.5 min (80 atoms, 16 k-points, bands at 20 k-points, cell with vacuum) on 16 vCPUs, summing to 13 min.", "r²SCAN+U single point with band energies (16 atoms, 32 k-points, bands at 1 k-point, spin-polarised): 19 s on 4 vCPUs (Intel Xeon).", "HSE06 single point with band energies (16 atoms, 32 k-points, bands at 1 k-point, spin-polarised): 41 s on 16 vCPUs (Intel Xeon).", "HSE06 single point, 3 runs (9 k-points, spin-polarised, cell with vacuum): from 2.9 min (32 atoms) to 9.0 min (48 atoms) on 16 vCPUs, summing to 16 min.", "Together these used 21 vCPU-hours.", "These runs were for 3 cuts of its faces together."]}}